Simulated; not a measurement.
{"formula": "MgMn5Br12", "space_group": "C2/m", "property": "a calculation that gave no result", "of": {"calculation": "magnetocrystalline anisotropy", "settings": {"functional": "r2SCAN", "self-consistent": false}}, "method": {"name": "magnetocrystalline anisotropy, for the crystal as relaxed in r²SCAN+U+rVV10 (U = 1.7 eV on Mn)", "program": "dft"}, "notes": ["The remaining notes are on the crystal's structure and ground state.", "In our tests on five chlorides and bromides, the gap in r²SCAN with a U was up to 1.5 eV too narrow.", "r²SCAN+U+rVV10 can choose the wrong magnetic order, or give one to a crystal that really has none."], "caution": "The crystal's structure or ground state is in some doubt; see the notes after the results.", "structure": {"cell": {"a": 6.678, "b": 11.568, "c": 12.71, "beta": 100.08}, "sites": [["Mg", "2a", 0, 0, 0], ["Mn", "2d", 0, 0.5, 0.5], ["Mn", "4g", 0, 0.3333, 0], ["Mn", "4h", 0, 0.1667, 0.5], ["Br", "4i", 0.2072, 0, 0.6214], ["Br", "4i", 0.3709, 0, 0.1206], ["Br", "8j", 0.1252, 0.1654, 0.8794], ["Br", "8j", 0.2071, 0.3333, 0.6214]], "relaxed_in": "r²SCAN+U+rVV10 (U = 1.7 eV on Mn)", "starting_structure": "a guess, made by putting other elements into another crystal's structure, and relaxing or resizing it with learned potentials"}, "ground_state": {"method": "r²SCAN+U+rVV10", "program": "dft", "energy_above_hull_meV_per_atom": 0, "magnetic_order": "ferrimagnetic", "kind_of_order_is_decided_in_this_method": false}, "notes_on_the_results": {"notes": ["The anisotropy is not settled, since the spins' response to spin–orbit coupling comes out unstable. An unstable response may be the method's fault, or the calculated collinear order may be no minimum.", "The remaining notes are on the crystal's structure and ground state.", "The magnetic order is undecided, since the lowest states are too close to rank with confidence.", "The gap depends on the order: in r²SCAN+U+rVV10 and on the same k-points, another state, with opposed spins and no net moment, has a gap that is 0.38 eV wider."]}, "run_times": {"this_calculation": ["r²SCAN single point with force-theorem magnetic anisotropy, stopped by an error, 3 runs (18 atoms, 24 k-points, spin-polarised): 61 to 75 s each on 16 vCPUs (Intel Xeon), summing to 3.5 min."]}}